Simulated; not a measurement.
{"formula": "La5P4O", "space_group": "I4", "property": "plasma frequency and Fermi velocity", "method": {"name": "r²SCAN+rVV10", "program": "The DFT code and BoltzTraP2 26.3.1", "known_error": "In our tests on 28 metals, its plasma frequencies missed the measured ones by 13% in the median and were mostly too high, most of all in the magnets Fe and FeSn, at 1.7 and 2.6 times the measured."}, "notes": ["BoltzTraP2 interpolated the bands from 125 irreducible k-points. The sums over the Fermi surface are at 300 K, without spin–orbit coupling. The plasma frequency is Drude's, unscreened. All electrons are taken to have one mean free path λ, which isn't calculated. Correlations that make electrons heavier are left out."], "values": {"plasma_frequency_eV": 2.61, "rms_fermi_velocity_1e5_m_per_s": 5.36, "resistivity_times_mean_free_path_1e-16_ohm_m2": 39.8, "lowest_plasma_frequency_eV": 2.38, "highest_plasma_frequency_eV": 3.01, "resistivity_times_mean_free_path_along_best_axis_1e-16_ohm_m2": 31.0, "resistivity_times_mean_free_path_along_worst_axis_1e-16_ohm_m2": 46.5}, "structure": {"cell": {"a": 9.29, "c": 5.978}, "sites": [["La", "2a", 0, 0, 0], ["La", "8c", 0.0962, 0.2896, 0.4483], ["P", "8c", 0.0954, 0.3, 0.9483], ["O", "2a", 0, 0, 0.3888]], "relaxed_in": "r²SCAN+rVV10", "starting_structure": "a calculated one from the Alexandria database"}, "ground_state": {"method": "r²SCAN+rVV10", "program": "dft", "energy_above_hull_meV_per_atom": 50, "magnetic_order": "none"}, "notes_on_the_results": {"notes": ["The plasma frequency is 2.38 eV in the ab plane and 3.01 along c, with a root mean square of 2.61. On their own k-mesh, these sums have 0.23 states per eV and atom at the Fermi level.", "The resistivity times λ is 46.5 × 10⁻¹⁶ Ω m² in the ab plane and 31.0 along c, with a harmonic mean of 39.8."]}, "run_times": {"this_property": ["r²SCAN+rVV10 single point with band energies, 3 runs (10 atoms, 180 k-points): from 13 s (bands at 50 k-points) to 39 s (bands at 320 k-points) on 16 vCPUs (AMD EPYC), summing to 69 s.", "BoltzTraP2, band interpolation and Boltzmann transport, 2 runs (10 atoms, 5 bands): 3 s (50 irreducible k-points) and 3 s (125 irreducible k-points) on 4 vCPUs (AMD EPYC).", "Together these used 19 vCPU-minutes."]}}